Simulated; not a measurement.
{"material": "amorphous SiO₂/largely crystalline HfO₂ with an oxide layer of 75% Nb and 25% Lu", "family": "dipole layers between amorphous silica and largely crystalline hafnia", "design": {"dopant": "Lu", "codopant": "Nb", "share": 75}, "added_cations_1e14_per_cm2": {"Lu": 1.81, "Nb": 5.44}, "method": "Learned potentials made this structure. NEP89 quenched the two films, and PET-MAD relaxed them, and then, with every mass set to 25 u, melted the middle of the stack at 5000 K, held it at 3200 K for 4.5 ps, cooled it to 1400 K in 9 ps and then to 100 K, and relaxed it. r²SCAN at 500 eV (PAW, Γ point, dipole correction) then relaxed it for up to 12 steps, towards 0.12 eV/Å. Atoms tagged 0 stayed where the potentials put them, and those tagged 2 moved as one body. The undoped stacks' and crystalline oxides' values were calculated beforehand in the DFT code, with the same PAW files. A threshold shift is the vacuum step of a blank, which is the same stack with a layer of HfO₂, less this stack's.", "check_against_measurements": "This method missed its check: for six elements, differences between mean shifts were 0.32 V off, where 0.25 was allowed and predicting no change gives 0.44. That supports a large change's direction, and not its size. The other quantities are unchecked. No measured shift was compared for Lu. No measured shift was compared for Nb.", "limits": "There is no silicon channel, gate metal or fixed charge, and the layer was put at the interface by hand. The potentials have no explicit long-range electrostatics. PET-MAD's energies favour large dipoles more than r²SCAN's do, so it probably exaggerates differences between layers. The slab's free faces can set its gap. The melt's height is fixed by an assumed volume for each oxide, which the added thickness mostly repeats.", "note": "This is one small glass. Its step scatters from glass to glass by 0.6 to 1.2 V, depending on the layer, so only the mean of many is a prediction. A state's shares are as the DFT code divides it among the atoms, and another division would give other shares.", "zero_of_the_shifts": "The blank only adds HfO₂ to HfO₂, which should shift nothing, yet its vacuum step lies 0.26 ± 0.05 V from that of the stack with no layer, for an unknown cause. So the zero of these shifts is unsure by about that much, and those from the blank were mostly more negative than the measured ones. This layer's mean shift is negative from the blank and positive from the stack with no layer, so the calculation doesn't show which way it moves a threshold.", "threshold_shift_of_all_cells_V": {"mean": -0.07, "standard_error": 0.066, "cells": 128, "mean_from_the_stack_with_no_layer": 0.194}, "r2SCAN": {"vacuum_step_hafnia_less_silica_eV": -0.801, "slab_gap_eV": 3.303, "highest_filled_state_shares": {"O": 0.94, "Si": 0.0, "Hf": 0.04, "Lu": 0.0, "Nb": 0.02}, "lowest_empty_state_shares": {"O": 0.33, "Si": 0.0, "Hf": 0.08, "Lu": 0.0, "Nb": 0.59}, "threshold_shift_V": -0.215, "largest_force_left_eV_per_angstrom": 0.112, "dopants": {"Lu": {"effective_coordination_number": 5.35, "oxygen_bond_angstrom": 2.209, "share_of_its_oxygens_on_Si": 0.09, "share_of_its_oxygens_on_Hf": 0.55}, "Nb": {"effective_coordination_number": 4.85, "oxygen_bond_angstrom": 1.934, "share_of_its_oxygens_on_Si": 0.12, "share_of_its_oxygens_on_Hf": 0.6}}, "Si_O_Si_bridges": 45, "oxygens_on_one_Si": 5, "O_O_bonds": 0}, "structure_from_the_learned_potentials": {"cell_angstrom": [10.5, 10.5, 30.0], "elements": "O Si O O O Si Si Si Si O O Si O O O O Si O O O O O O Si O Si O O O O O Si O O O O Si O O Si O O Si O Si Si O O O Si Si Si Si O Si Si O Si O O O Si Si O O O O O O O O O O Hf O O O Hf Hf Hf O O O Hf O O O O Hf Hf Hf Hf O Hf Hf O O O O O Hf Hf O O O Hf Hf Hf O O O O O O O Hf O O O O O O O Hf O O Hf Hf Hf O O Hf O O O O Hf O O O O O O Hf O Lu O Lu O O Nb O O Nb O O Nb O O Nb O O Nb O O Nb O O O O", "tags": "10011101111111000001100011010111011110101011100001010001110100000111000122221112212121111111212211222121222122221112111221121212211122112211221211111111111111111111111111", "positions_angstrom": [[4.817, 9.884, 12.177], [4.524, 10.298, 6.01], [1.972, 4.996, 6.556], [3.389, 0.06, 10.068], [1.64, 4.108, 10.603], [3.107, 2.724, 13.466], [3.104, 3.962, 7.126], [9.898, 6.573, 12.208], [5.869, 8.971, 11.316], [0.986, 8.66, 10.335], [9.945, 2.988, 11.514], [0.784, 9.126, 11.892], [3.568, 1.693, 12.251], [7.441, 3.289, 10.776], [4.598, 0.019, 7.648], [3.506, 0.895, 5.347], [0.924, 6.164, 7.021], [7.426, 4.479, 6.403], [9.435, 8.549, 8.72], [8.62, 6.891, 17.367], [7.414, 9.408, 11.498], [1.912, 10.171, 6.952], [0.801, 6.593, 8.59], [9.848, 1.529, 6.354], [0.177, 9.29, 15.079], [6.876, 6.258, 12.051], [3.828, 8.836, 5.786], [8.05, 1.272, 12.26], [4.62, 3.964, 6.459], [1.574, 3.08, 13.072], [3.513, 6.121, 10.862], [0.008, 7.646, 9.533], [3.237, 8.404, 8.304], [3.883, 4.134, 13.644], [4.431, 6.746, 14.416], [1.749, 8.364, 17.184], [3.453, 0.168, 11.708], [7.57, 10.186, 7.603], [8.358, 6.55, 12.704], [2.565, 8.672, 6.83], [10.002, 10.097, 12.015], [9.697, 3.078, 6.761], [8.401, 2.815, 11.987], [0.326, 7.804, 12.737], [4.951, 5.271, 14.14], [2.15, 1.126, 6.23], [9.974, 0.565, 7.667], [9.91, 5.659, 6.637], [6.497, 2.114, 6.99], [2.839, 5.032, 10.052], [7.138, 0.727, 6.42], [8.567, 0.013, 11.43], [8.919, 4.444, 7.109], [8.658, 4.427, 8.728], [4.135, 9.626, 8.933], [7.316, 4.451, 9.658], [5.413, 9.011, 9.755], [0.73, 3.858, 11.958], [6.092, 4.233, 8.605], [2.137, 9.903, 12.338], [2.488, 2.455, 7.126], [8.942, 10.105, 8.486], [6.124, 3.7, 7.062], [1.508, 7.546, 6.347], [8.492, 1.073, 5.575], [7.071, 5.799, 10.504], [8.748, 0.375, 9.874], [9.767, 6.706, 10.597], [3.309, 4.565, 8.591], [6.03, 0.002, 5.474], [0.724, 1.404, 5.497], [6.101, 5.197, 12.97], [3.52, 2.702, 22.835], [5.27, 3.819, 23.116], [0.024, 5.229, 22.634], [5.264, 5.19, 24.585], [8.236, 4.741, 15.996], [6.99, 0.325, 20.58], [6.918, 5.464, 20.515], [7.023, 1.236, 24.226], [7.021, 10.479, 22.644], [8.848, 1.381, 20.989], [1.769, 10.439, 24.598], [5.166, 2.852, 18.852], [7.018, 7.953, 22.827], [5.297, 9.347, 20.967], [6.994, 9.603, 18.958], [3.312, 3.771, 18.989], [1.857, 7.952, 19.222], [3.469, 0.097, 20.542], [0.143, 5.295, 20.492], [1.808, 2.452, 18.232], [3.509, 5.23, 22.635], [6.8, 5.836, 17.16], [8.774, 3.817, 23.119], [8.767, 5.192, 24.586], [1.782, 9.341, 20.994], [5.293, 4.01, 20.908], [8.776, 10.44, 24.596], [5.271, 10.44, 24.599], [5.268, 9.07, 23.126], [3.469, 5.263, 20.5], [3.517, 10.478, 22.642], [3.517, 9.288, 19.038], [0.023, 2.702, 22.837], [3.514, 6.481, 24.22], [1.771, 3.82, 23.123], [10.488, 0.07, 20.449], [0.022, 10.48, 22.638], [0.017, 7.954, 22.83], [5.274, 2.382, 24.646], [1.763, 7.633, 24.65], [8.68, 4.041, 20.978], [6.921, 6.965, 19.113], [1.831, 1.172, 19.893], [3.522, 1.233, 24.226], [5.558, 7.452, 17.105], [0.458, 6.094, 18.505], [5.977, 10.403, 16.147], [1.773, 2.382, 24.653], [5.268, 7.63, 24.648], [0.03, 8.924, 19.244], [5.064, 1.321, 20.246], [7.016, 6.483, 24.215], [8.925, 9.326, 17.191], [7.013, 5.228, 22.631], [5.135, 7.954, 19.279], [8.769, 9.07, 23.122], [0.023, 1.231, 24.226], [7.216, 1.892, 19.099], [5.214, 6.58, 20.826], [8.621, 8.175, 19.13], [7.025, 2.704, 22.832], [8.764, 7.632, 24.647], [5.789, 4.816, 15.525], [10.334, 6.431, 15.645], [1.766, 9.07, 23.123], [3.516, 7.953, 22.836], [6.128, 4.667, 18.645], [1.846, 4.166, 21.132], [1.767, 5.19, 24.597], [8.772, 2.383, 24.653], [8.664, 9.372, 20.918], [0.017, 6.484, 24.22], [0.797, 3.77, 16.911], [7.696, 0.594, 17.285], [0.192, 5.235, 12.594], [5.308, 8.43, 15.268], [3.788, 1.731, 17.632], [5.796, 2.174, 14.521], [7.345, 3.238, 15.104], [7.631, 8.112, 14.993], [1.41, 0.811, 16.999], [1.752, 9.783, 16.071], [9.81, 1.158, 18.709], [3.568, 9.864, 15.47], [9.26, 8.105, 15.786], [8.943, 6.552, 20.421], [1.691, 6.598, 20.713], [4.75, 1.346, 15.902], [3.535, 6.716, 18.985], [5.908, 7.547, 12.043], [10.091, 5.171, 17.054], [8.164, 3.532, 13.413], [8.396, 1.942, 15.786], [9.023, 2.738, 19.491], [3.18, 1.931, 14.872], [6.036, 2.456, 16.958], [8.729, 4.3, 18.336], [0.329, 3.413, 19.462]]}, "structure_after_r2SCAN": {"cell_angstrom": [10.5, 10.5, 30.0], "elements": "O Si O O O Si Si Si Si O O Si O O O O Si O O O O O O Si O Si O O O O O Si O O O O Si O O Si O O Si O Si Si O O O Si Si Si Si O Si Si O Si O O O Si Si O O O O O O O O O O Hf O O O Hf Hf Hf O O O Hf O O O O Hf Hf Hf Hf O Hf Hf O O O O O Hf Hf O O O Hf Hf Hf O O O O O O O Hf O O O O O O O Hf O O Hf Hf Hf O O Hf O O O O Hf O O O O O O Hf O Lu O Lu O O Nb O O Nb O O Nb O O Nb O O Nb O O Nb O O O O", "tags": "10011101111111000001100011010111011110101011100001010001110100000111000122221112212121111111212211222121222122221112111221121212211122112211221211111111111111111111111111", "positions_angstrom": [[4.79, 9.814, 12.158], [4.524, 10.298, 6.01], [1.972, 4.996, 6.556], [3.359, 0.022, 10.058], [1.596, 4.007, 10.548], [3.0, 2.606, 13.418], [3.104, 3.962, 7.126], [9.868, 6.499, 12.17], [5.852, 8.911, 11.302], [0.97, 8.628, 10.332], [9.868, 2.893, 11.453], [0.76, 9.044, 11.894], [3.502, 1.604, 12.214], [7.392, 3.209, 10.724], [4.598, 0.019, 7.648], [3.506, 0.895, 5.347], [0.924, 6.164, 7.021], [7.426, 4.479, 6.403], [9.435, 8.549, 8.72], [8.449, 6.655, 17.282], [7.405, 9.319, 11.465], [1.912, 10.171, 6.952], [0.801, 6.593, 8.59], [9.848, 1.529, 6.354], [-0.044, 9.095, 15.004], [6.845, 6.198, 12.055], [3.828, 8.836, 5.786], [7.995, 1.182, 12.249], [4.62, 3.964, 6.459], [1.471, 2.958, 13.011], [3.321, 6.148, 10.848], [-0.011, 7.63, 9.528], [3.237, 8.404, 8.304], [3.794, 4.004, 13.525], [4.26, 6.588, 14.324], [1.518, 8.161, 17.089], [3.418, 0.082, 11.694], [7.57, 10.186, 7.603], [8.335, 6.478, 12.698], [2.565, 8.672, 6.83], [9.968, 10.003, 12.037], [9.697, 3.078, 6.761], [8.332, 2.723, 11.947], [0.337, 7.694, 12.704], [4.837, 5.139, 14.052], [2.15, 1.126, 6.23], [9.974, 0.565, 7.667], [9.91, 5.659, 6.637], [6.497, 2.114, 6.99], [2.755, 5.005, 10.036], [7.138, 0.727, 6.42], [8.549, -0.064, 11.427], [8.919, 4.444, 7.109], [8.658, 4.427, 8.728], [4.135, 9.626, 8.933], [7.313, 4.415, 9.653], [5.407, 8.989, 9.74], [0.661, 3.754, 11.886], [6.092, 4.233, 8.605], [2.113, 9.816, 12.343], [2.488, 2.455, 7.126], [8.942, 10.105, 8.486], [6.124, 3.7, 7.062], [1.508, 7.546, 6.347], [8.492, 1.073, 5.575], [7.076, 5.75, 10.513], [8.755, 0.346, 9.886], [9.719, 6.69, 10.568], [3.309, 4.565, 8.591], [6.03, 0.002, 5.474], [0.724, 1.404, 5.497], [6.026, 5.125, 12.917], [3.299, 2.45, 22.728], [5.049, 3.567, 23.01], [-0.198, 4.977, 22.528], [5.042, 4.938, 24.478], [8.055, 4.482, 15.963], [6.762, 0.084, 20.482], [6.721, 5.219, 20.411], [6.802, 0.984, 24.119], [6.8, 10.227, 22.537], [8.642, 1.15, 20.909], [1.548, 10.187, 24.491], [4.976, 2.624, 18.777], [6.796, 7.701, 22.72], [5.082, 9.101, 20.859], [6.782, 9.38, 18.851], [3.116, 3.548, 18.879], [1.644, 7.7, 19.127], [3.256, -0.159, 20.436], [-0.074, 5.042, 20.383], [1.64, 2.242, 18.152], [3.287, 4.978, 22.528], [6.628, 5.612, 17.078], [8.553, 3.565, 23.012], [8.546, 4.94, 24.48], [1.572, 9.098, 20.888], [5.086, 3.755, 20.791], [8.554, 10.188, 24.489], [5.05, 10.188, 24.492], [5.047, 8.818, 23.02], [3.25, 5.026, 20.398], [3.296, 10.226, 22.536], [3.306, 9.034, 18.934], [-0.198, 2.45, 22.73], [3.293, 6.229, 24.113], [1.55, 3.568, 23.016], [10.276, -0.178, 20.348], [-0.199, 10.228, 22.532], [-0.205, 7.702, 22.723], [5.053, 2.13, 24.539], [1.542, 7.381, 24.543], [8.443, 3.788, 20.884], [6.73, 6.729, 19.028], [1.613, 0.916, 19.773], [3.301, 0.981, 24.119], [5.36, 7.232, 17.04], [0.287, 5.858, 18.417], [5.834, 10.216, 16.026], [1.552, 2.13, 24.546], [5.047, 7.378, 24.541], [-0.182, 8.672, 19.165], [4.846, 1.077, 20.155], [6.794, 6.231, 24.108], [8.722, 9.076, 17.109], [6.792, 4.976, 22.524], [4.919, 7.696, 19.173], [8.547, 8.818, 23.016], [-0.199, 0.979, 24.12], [6.99, 1.668, 19.007], [5.007, 6.326, 20.717], [8.41, 7.941, 19.045], [6.803, 2.451, 22.725], [8.543, 7.38, 24.54], [5.634, 4.636, 15.43], [10.126, 6.204, 15.549], [1.545, 8.818, 23.016], [3.295, 7.701, 22.729], [5.94, 4.432, 18.537], [1.629, 3.905, 21.011], [1.546, 4.938, 24.49], [8.551, 2.131, 24.546], [8.434, 9.137, 20.812], [-0.205, 6.232, 24.113], [0.598, 3.53, 16.844], [7.54, 0.366, 17.215], [0.134, 5.136, 12.507], [5.127, 8.251, 15.223], [3.625, 1.487, 17.555], [5.626, 1.98, 14.414], [7.175, 3.011, 15.013], [7.405, 7.84, 14.949], [1.216, 0.593, 16.933], [1.54, 9.584, 15.982], [9.509, 0.86, 18.611], [3.377, 9.716, 15.416], [9.06, 7.87, 15.696], [8.746, 6.306, 20.329], [1.474, 6.348, 20.624], [4.582, 1.154, 15.826], [3.315, 6.468, 18.883], [5.872, 7.486, 12.025], [9.902, 4.942, 16.971], [8.042, 3.435, 13.361], [8.208, 1.685, 15.654], [8.802, 2.486, 19.409], [3.022, 1.815, 14.824], [5.853, 2.272, 16.853], [8.568, 4.13, 18.311], [0.111, 3.103, 19.377]]}, "run_times": ["melt and quench of 2 cells with the learned potential PET-MAD, 64 runs (170 atoms): 2,197 to 5,024 s each on 4 vCPUs (AMD EPYC, Intel Xeon).", "r²SCAN relaxation, 128 runs (170 atoms): 110 to 1,292 s each on 16 vCPUs (AMD EPYC, Intel Xeon).", "HSE06 single point, 4 runs (170 atoms): 473 to 808 s each on 16 vCPUs (AMD EPYC, Intel Xeon)."]}